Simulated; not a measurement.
{"subject": "Diffusion of Pb along the coincidence interface of Ir(111) with Ti-terminated TiN(111)", "series": ["Solutes and the host's own atoms diffusing along the coincidence interface of Ir(111) with Ti-terminated TiN(111), in which the moving element changes", "Diffusion of Pb along interfaces of Ir (fcc), in which the liner or cap changes"], "method": "Plane-wave PAW r²SCAN, at a cutoff of 570 eV, with no spin–orbit coupling, zero-point energy, tunnelling or entropy. The periodic cell has 187 sites and one defect, 10.9 Å from its images. Its size is fixed, as are the atoms at its second interface, 13.4 Å away through the Ir and 9.4 Å on the other side. The perfect crystal's cell has 108 sites, and meshes that are about as dense. A learned potential proposed the defect's forms and the hops between them, some of several atoms at once, from 4.5 Å into the Ir, where heights are negative, to 1.0 Å beyond the interface. The guest wasn't tried on the sites of the TiN or inside that, where it may lie lower. An optimiser of ours then relaxed on r²SCAN's forces the forms that might be lowest, and the forms and saddles of the lowest routes, aiming at 0.03 eV/Å, on 4 k-points and with a Gaussian smearing of 0.25 eV. Those runs had no spin. It passed by those of the host's hops that the potential, corrected by the case's DFT results, put about 0.3 eV or more under their route's top. Hops in which atoms pass from site to site in a ring round the cell were left out. Each relaxed hop was traced from end to end, in steps that move no atom by more than about 1 Å, so a short one may have no points but its ends and its top. No frequencies were calculated. Each energy is a single point on 25 k-points, with a search for lower electronic states, extrapolated from a smearing of 0.15 eV. There the program solves a few k-points and interpolates to the rest, and the search's trials take a coarser mesh. The other methods are such single points on r²SCAN's deciding structures, on 25 k-points, scaled to their own volume of Ir: PBEsol (480 eV, lengths × 0.9959) and RPBE (480 eV, lengths × 1.011). Lengths, charges and moments are r²SCAN's. A route is a chain of hops that carries Pb on without end, at least partly along the named direction, and its migration barrier is its highest point over that defect's lowest form. A guest and its vacancy or extra atom travel together, within about half the cell's width, so routes on which they part are left out. Each activation energy counts from the lowest state in its own cell, so where the interface binds the mover it can have a higher one than the crystal and still carry more. An activation energy adds the cost of forming that defect from the lowest state of Pb in the same cell, with the host's atoms taken from or given to the perfect crystal.", "known_errors": "In random cases without a gap, a second search, twice as hard and on another potential, changed the easiest direction's value by 0.03 eV on average (2% of the mean value), and by over 0.1 eV in 4 of 32, and the other direction's by 0.02 eV on average (1% of the mean value), and by over 0.1 eV in 3 of 32. In tests, mostly of metals' grain boundaries, a new search in a cell of about twice the area changed the easiest direction's value by 0.15 eV on average (8% of the mean value), and by over 0.1 eV in 7 of 12, and the other direction's by 0.13 eV on average (6% of the mean value), and by over 0.1 eV in 3 of 11. One ordered boundary or interface at 0 K isn't a real one, which is more disordered and has many routes.", "lab_check": "This sort missed its lab check, of activation energies along wires' interfaces. Differences between liners or caps were off by 0.39 eV, or 128% of their measured size. Real liners and caps are often amorphous, and ours are crystals.", "clean_interface": {"method": "r²SCAN", "surface_cells_of_wire_and_partner": [16, 13], "angle_between_their_shortest_lattice_vectors_deg": 13.9, "wire_strain_percent": 0, "partner_principal_strains_percent": [0.8, 0.8], "wire_thickness_A": 13.4, "partner_thickness_A": 9.4, "wire_atoms_in_a_full_layer": 16, "wire_atoms_added_at_the_interface": 0, "wires_outer_layers": [{"atoms": 16, "spacing_from_the_partners_first_layer_A": 2.2}], "pairs_across_the_interface": {"Ir-N": {"shortest_A": 3.36}, "Ir-Ti": {"shortest_A": 2.41, "within_3.61_A": {"pairs_per_nm2": 46.9, "mean_A": 2.88}}}, "work_of_separation_J_m2": 5.85, "work_of_parting_one_layer_within_the_wire_J_m2": 3.65, "found_by": "learned potentials' searches over translations and the number of the wire's atoms, with the lowest forms relaxed in r²SCAN. The orientation and termination were chosen, and the interface was kept sharp."}, "doubts": ["Some of these results are doubtful; see the notes after them."], "in_the_perfect_crystal": [{"defect": "Pb on a site", "searched": {"PET-MAD": {"starts": 5, "forms": 1}, "r²SCAN": {"forms": 1}}, "forms": [{"form": "A", "Pb": {"neighbours_A": {"Ir": [2.79, 2.79, 2.79, 2.79, 2.79, 2.79, 2.79, 2.79, 2.79, 2.79, 2.79, 2.79]}, "next_atom_beyond_those_A": 3.84, "Voronoi_volume_A3": 15.3, "from_the_nearest_Ir_site_A": 0.0, "Bader_charge_e": 0.83}, "over_the_lowest_form_eV": {"r²SCAN": 0.0}}], "lowest_form_over_the_lowest_state_of_Pb_here_eV": {"r²SCAN": 0.0, "PBEsol": 0.0, "RPBE": 0.0}}, {"defect": "Pb in place of Ir, with one Ir vacancy", "searched": {"PET-MAD": {"starts": 20, "forms": 4, "paths": 8}, "r²SCAN": {"forms": 2, "paths": 2}}, "forms": [{"form": "A", "Pb": {"neighbours_A": {"Ir": [2.69, 2.69, 2.69, 2.69, 2.79, 2.79, 2.91, 2.91, 2.91, 2.91, 3.01]}, "next_atom_beyond_those_A": 3.62, "Voronoi_volume_A3": 17.2, "from_the_nearest_Ir_site_A": 0.28, "Bader_charge_e": 0.8}, "emptiest_Ir_site_before_it_was_emptied": {"neighbours_A": {"Ir": [2.72, 2.72, 2.72, 2.72, 2.72, 2.72, 2.72, 2.72, 2.72, 2.72, 2.72, 2.72]}, "next_atom_beyond_those_A": 3.84, "Voronoi_volume_A3": 14.2}, "nearest_atom_to_that_site_now_A": 2.44, "Pb_to_that_A": 2.44, "over_the_lowest_form_eV": {"r²SCAN": 0.0}}, {"form": "B", "Pb": {"neighbours_A": {"Ir": [2.78, 2.78, 2.78, 2.78, 2.78, 2.79, 2.79, 2.8, 2.8, 2.8, 2.81, 2.81]}, "next_atom_beyond_those_A": 3.83, "Voronoi_volume_A3": 15.4, "from_the_nearest_Ir_site_A": 0.02, "Bader_charge_e": 0.81}, "emptiest_Ir_site_before_it_was_emptied": {"neighbours_A": {"Ir": [2.72, 2.72, 2.72, 2.72, 2.72, 2.72, 2.72, 2.72, 2.72, 2.72, 2.72, 2.72]}, "next_atom_beyond_those_A": 3.84, "Voronoi_volume_A3": 14.2}, "nearest_atom_to_that_site_now_A": 2.62, "Pb_to_that_A": 4.69, "over_the_lowest_form_eV": {"r²SCAN": 0.7}}], "lowest_form_over_the_lowest_state_of_Pb_here_eV": {"r²SCAN": 0.92, "PBEsol": 1.14, "RPBE": 0.85}, "main_hops": [{"hop": 1, "between_forms": ["A", "A"], "atoms_that_move_A": [["Pb", 2.16]], "Pb_at_the_top": {"neighbours_A": {"Ir": [2.54, 2.54, 2.54, 2.54]}, "next_atom_beyond_those_A": 3.05, "Voronoi_volume_A3": 18.8, "Bader_charge_e": 0.84}, "top_over_its_two_ends_eV": {"r²SCAN": [0.52, 0.52]}, "top_over_the_lowest_form_eV": {"r²SCAN": 0.52}}, {"hop": 2, "between_forms": ["A", "B"], "atoms_that_move_A": [["Ir", 2.59]], "Ir_at_the_top": {"neighbours_A": {"Ir": [2.48, 2.48, 2.5, 2.51]}, "next_atom_beyond_those_A": 2.85, "Voronoi_volume_A3": 17.8, "Bader_charge_e": 0.05}, "top_over_its_two_ends_eV": {"r²SCAN": [2.7, 2.0]}, "top_over_the_lowest_form_eV": {"r²SCAN": 2.7}}], "lowest_route_in_any_direction": {"hops_in_a_repeat": 7, "repeat_A": 2.72, "highest_hop": 2, "migration_barrier_eV": {"r²SCAN": 2.7, "PBEsol": 2.83, "RPBE": 2.53}}}, {"defect": "Pb as an interstitial, or on a site beside an interstitial Ir atom", "not_calculated": "The learned potential put this defect's forms, and any routes that it found, over 1 eV above another's."}], "at_the_interface": [{"defect": "Pb on a site", "searched": {"PET-MAD": {"starts": 28, "forms": 12}, "r²SCAN": {"forms": 3}}, "forms": [{"form": "A", "Pb": {"height_A": -3.23, "neighbours_A": {"Ir": [2.77, 2.78, 2.79, 2.79, 2.82, 2.83, 2.83, 2.83, 2.87, 2.87, 2.88, 2.9]}, "next_atom_beyond_those_A": 3.75, "Voronoi_volume_A3": 16.0, "from_the_nearest_Ir_site_A": 0.12, "Bader_charge_e": 0.75}, "over_the_lowest_form_eV": {"r²SCAN": 0.0}}, {"form": "B", "Pb": {"height_A": -3.23, "neighbours_A": {"Ir": [2.77, 2.78, 2.78, 2.79, 2.8, 2.81, 2.82, 2.85, 2.87, 2.87, 2.88, 2.9]}, "next_atom_beyond_those_A": 3.7, "Voronoi_volume_A3": 15.9, "from_the_nearest_Ir_site_A": 0.12, "Bader_charge_e": 0.76}, "over_the_lowest_form_eV": {"r²SCAN": 0.06}}, {"form": "C", "Pb": {"height_A": -3.25, "neighbours_A": {"Ir": [2.76, 2.77, 2.78, 2.78, 2.79, 2.81, 2.81, 2.84, 2.84, 2.86, 2.87, 2.87]}, "next_atom_beyond_those_A": 3.75, "Voronoi_volume_A3": 15.8, "from_the_nearest_Ir_site_A": 0.11, "Bader_charge_e": 0.77}, "over_the_lowest_form_eV": {"r²SCAN": 0.11}}], "lowest_form_over_the_lowest_state_of_Pb_here_eV": {"r²SCAN": 0.0, "PBEsol": 0.0, "RPBE": 0.0}}, {"defect": "Pb in place of Ir, with one Ir vacancy", "searched": {"PET-MAD": {"starts": 292, "forms": 267, "paths": 843}, "r²SCAN": {"forms": 37, "paths": 30, "further_tops_looked_at": 13}}, "forms": [{"form": "A", "Pb": {"height_A": -3.26, "neighbours_A": {"Ir": [2.74, 2.74, 2.75, 2.76, 2.85, 2.86, 2.89, 2.89, 2.97, 3.0, 3.02]}, "next_atom_beyond_those_A": 3.55, "Voronoi_volume_A3": 18.0, "from_the_nearest_Ir_site_A": 0.29, "Bader_charge_e": 0.74}, "emptiest_Ir_site_before_it_was_emptied": {"height_A": -3.39, "neighbours_A": {"Ir": [2.67, 2.68, 2.69, 2.7, 2.71, 2.71, 2.72, 2.74, 2.74, 2.74, 2.78, 2.8]}, "next_atom_beyond_those_A": 3.8, "Voronoi_volume_A3": 14.3}, "nearest_atom_to_that_site_now_A": 2.42, "Pb_to_that_A": 2.42, "over_the_lowest_form_eV": {"r²SCAN": 0.0}}, {"form": "B", "Pb": {"height_A": -3.01, "neighbours_A": {"Ir": [2.71, 2.71, 2.72, 2.74, 2.82, 2.83, 2.87, 2.91, 3.01, 3.02, 3.07]}, "next_atom_beyond_those_A": 3.56, "Voronoi_volume_A3": 17.7, "from_the_nearest_Ir_site_A": 0.42, "Bader_charge_e": 0.76}, "emptiest_Ir_site_before_it_was_emptied": {"height_A": -1.22, "neighbours_A": {"Ti": [2.41], "Ir": [2.67, 2.67, 2.67, 2.69, 2.69, 2.7, 2.72, 2.73, 2.74]}, "next_atom_beyond_those_A": 3.47, "Voronoi_volume_A3": 14.5}, "nearest_atom_to_that_site_now_A": 2.19, "Pb_to_that_A": 2.26, "over_the_lowest_form_eV": {"r²SCAN": 0.03}}, {"form": "C", "Pb": {"height_A": -3.31, "neighbours_A": {"Ir": [2.74, 2.74, 2.74, 2.74, 2.84, 2.86, 2.87, 2.88, 2.89, 2.94, 2.96]}, "next_atom_beyond_those_A": 3.45, "Voronoi_volume_A3": 17.4, "from_the_nearest_Ir_site_A": 0.25, "Bader_charge_e": 0.75}, "emptiest_Ir_site_before_it_was_emptied": {"height_A": -3.39, "neighbours_A": {"Ir": [2.67, 2.68, 2.69, 2.7, 2.71, 2.71, 2.72, 2.74, 2.74, 2.74, 2.78, 2.8]}, "next_atom_beyond_those_A": 3.8, "Voronoi_volume_A3": 14.3}, "nearest_atom_to_that_site_now_A": 2.5, "Pb_to_that_A": 2.5, "over_the_lowest_form_eV": {"r²SCAN": 0.41}}, {"form": "D", "Pb": {"height_A": -3.3, "neighbours_A": {"Ir": [2.72, 2.73, 2.74, 2.75, 2.83, 2.84, 2.87, 2.91, 2.92, 2.94, 3.02]}, "next_atom_beyond_those_A": 3.58, "Voronoi_volume_A3": 17.7, "from_the_nearest_Ir_site_A": 0.25, "Bader_charge_e": 0.75}, "emptiest_Ir_site_before_it_was_emptied": {"height_A": -3.38, "neighbours_A": {"Ir": [2.69, 2.7, 2.7, 2.71, 2.71, 2.72, 2.72, 2.72, 2.74, 2.75, 2.75, 2.76]}, "next_atom_beyond_those_A": 3.77, "Voronoi_volume_A3": 14.3}, "nearest_atom_to_that_site_now_A": 2.5, "Pb_to_that_A": 2.5, "over_the_lowest_form_eV": {"r²SCAN": 0.43}}, {"form": "E", "Pb": {"height_A": -3.34, "neighbours_A": {"Ir": [2.69, 2.73, 2.74, 2.76, 2.78, 2.78, 2.87, 2.9, 2.93, 2.95, 3.0]}, "next_atom_beyond_those_A": 3.56, "Voronoi_volume_A3": 17.3, "from_the_nearest_Ir_site_A": 0.25, "Bader_charge_e": 0.76}, "emptiest_Ir_site_before_it_was_emptied": {"height_A": -3.38, "neighbours_A": {"Ir": [2.69, 2.7, 2.7, 2.71, 2.71, 2.72, 2.72, 2.72, 2.74, 2.75, 2.75, 2.76]}, "next_atom_beyond_those_A": 3.77, "Voronoi_volume_A3": 14.3}, "nearest_atom_to_that_site_now_A": 2.5, "Pb_to_that_A": 2.5, "over_the_lowest_form_eV": {"r²SCAN": 0.56}}], "lowest_form_over_the_lowest_state_of_Pb_here_eV": {"r²SCAN": 0.71, "PBEsol": 0.85, "RPBE": 0.64}, "main_hops": [{"hop": 1, "between_forms": ["C", "E"], "atoms_that_move_A": [["Pb", 2.26]], "Pb_at_the_top": {"height_A": -3.32, "neighbours_A": {"Ir": [2.54, 2.57, 2.59, 2.62, 2.87, 3.05, 3.05, 3.06]}, "next_atom_beyond_those_A": 3.52, "Voronoi_volume_A3": 19.0, "Bader_charge_e": 0.81}, "top_over_its_two_ends_eV": {"r²SCAN": [0.65, 0.5]}, "top_over_the_lowest_form_eV": {"r²SCAN": 1.06}}, {"hop": 2, "between_forms": ["one that isn't listed", "one that isn't listed"], "atoms_that_move_A": [["Ir", 2.56]], "Ir_at_the_top": {"height_A": -3.17, "neighbours_A": {"Ir": [2.48, 2.54, 2.55, 2.56, 2.72, 2.82]}, "next_atom_beyond_those_A": 3.15, "Voronoi_volume_A3": 18.1, "Bader_charge_e": 0.02}, "top_over_the_lowest_form_eV": {"r²SCAN": 2.6}}, {"hop": 3, "between_forms": ["one that isn't listed", "one that isn't listed"], "atoms_that_move_A": [["Ir", 2.86]], "Ir_at_the_top": {"height_A": -2.31, "neighbours_A": {"Ir": [2.49, 2.49, 2.62, 2.69, 2.7, 2.87, 2.88], "Pb": [2.94]}, "next_atom_beyond_those_A": 3.29, "Voronoi_volume_A3": 17.7, "Bader_charge_e": -0.08}, "top_over_the_lowest_form_eV": {"r²SCAN": 2.63}}, {"hop": 4, "between_forms": ["one that isn't listed", "one that isn't listed"], "atoms_that_move_A": [["Ir", 3.01]], "Ir_at_the_top": {"height_A": -0.66, "neighbours_A": {"Ti": [2.38, 2.45, 2.6], "Ir": [2.54, 2.59], "Pb": [2.71], "N": [2.99]}, "next_atom_beyond_those_A": 3.38, "Voronoi_volume_A3": 17.6, "Bader_charge_e": -0.87}, "top_over_the_lowest_form_eV": {"r²SCAN": 2.67}}, {"hop": 5, "between_forms": ["D", "B"], "atoms_that_move_A": [["Ir", 3.05]], "Ir_at_the_top": {"height_A": -2.28, "neighbours_A": {"Ir": [2.47, 2.58, 2.6, 2.79, 2.9, 2.98, 3.01], "Ti": [2.56], "Pb": [2.58]}, "next_atom_beyond_those_A": 3.42, "Voronoi_volume_A3": 16.6, "Bader_charge_e": -0.28}, "top_over_its_two_ends_eV": {"r²SCAN": [2.24, 2.64]}, "top_over_the_lowest_form_eV": {"r²SCAN": 2.67}}], "lowest_route_along_[-101]": {"hops_in_a_repeat": 51, "repeat_A": {"[-101]": 10.87, "[1-21]": 0.0}, "highest_hop": 5, "migration_barrier_eV": {"r²SCAN": 2.67, "PBEsol": 2.92, "RPBE": 2.51}}, "lowest_route_along_[1-21]": {"hops_in_a_repeat": 51, "repeat_A": {"[-101]": 5.44, "[1-21]": 9.42}, "highest_hop": 5, "migration_barrier_eV": {"r²SCAN": 2.67, "PBEsol": 2.92, "RPBE": 2.51}}}, {"defect": "Pb as an interstitial, or on a site beside an interstitial Ir atom", "not_calculated": "The learned potential put this defect's forms, and any routes that it found, over 1 eV above another's."}], "result": {"in the perfect crystal": {"carried_in_r²SCAN_by": "Pb in place of Ir, with one Ir vacancy", "activation_energy_eV": {"r²SCAN": 3.62, "PBEsol": 3.97, "RPBE": 3.38}}, "along [-101]": {"carried_in_r²SCAN_by": "Pb in place of Ir, with one Ir vacancy", "activation_energy_eV": {"r²SCAN": 3.38, "PBEsol": 3.76, "RPBE": 3.16}}, "along [1-21]": {"carried_in_r²SCAN_by": "Pb in place of Ir, with one Ir vacancy", "activation_energy_eV": {"r²SCAN": 3.38, "PBEsol": 3.76, "RPBE": 3.16}}, "segregation_energy_eV_negative_if_bound": {"r²SCAN": -0.69, "PBEsol": -0.66, "RPBE": -0.65}, "easiest_top_over_the_lowest_state_in_the_perfect_crystal_eV": {"r²SCAN": 2.69, "PBEsol": 3.11, "RPBE": 2.51}, "easiest_direction_less_the_perfect_crystal_eV": {"r²SCAN": -0.24, "PBEsol": -0.2, "RPBE": -0.22}, "agreement": "The methods agree on the sign. In r²SCAN, PBEsol and RPBE the activation energy is lower along the interface. They span 0.04 eV, or 17% of the largest.", "with_the_segregation_energy_counted": {"about": "That difference plus the segregation energy is the change in the activation energy of the flux of Pb, while it's dilute and in equilibrium with the perfect crystal. A strongly bound one soon fills its sites, and then gains less.", "easiest_direction_less_the_perfect_crystal_eV": {"r²SCAN": -0.93, "PBEsol": -0.86, "RPBE": -0.87}, "agreement": "The methods agree on the sign. In r²SCAN, PBEsol and RPBE that flux has a lower activation energy along the interface. They span 0.07 eV, or 8% of the largest."}, "log10_rates": {"about": "The common logarithm of (kT/h) exp(−E/kT), per second, with that activation energy as E. The prefactor is assumed, and entropies and correlation are left out, so it may be off by a few powers of ten.", "at_100_C": {"easiest direction": {"r²SCAN": -32.8, "PBEsol": -37.9, "RPBE": -29.8, "spread": 8.1}, "perfect crystal": {"r²SCAN": -36.0, "PBEsol": -40.7, "RPBE": -32.8, "spread": 7.9}}, "at_400_C": {"easiest direction": {"r²SCAN": -12.2, "PBEsol": -15.0, "RPBE": -10.5, "spread": 4.5}, "perfect crystal": {"r²SCAN": -14.0, "PBEsol": -16.6, "RPBE": -12.2, "spread": 4.4}}}}, "structures": {"of": "Pb in place of Ir, with one Ir vacancy, at the interface, relaxed in r²SCAN", "cell_A": [[10.8748, 0.0, 0.0], [-5.4374, 9.4178, 0.0], [5.4374, -3.1393, 22.7769]], "interface_at_z_A": 11.39, "symbols": "N N N N N N N N N N N N N Ti Ti Ti Ti Ti Ti Ti Ti Ti Ti Ti Ti Ti Ir Ir Ir Ir Ir Ir Ir Ir Ir Ir Ir Ir Ir Ir Ir Ir Ti Ti Ti Ti Ti Ti Ti Ti Ti Ti Ti Ti Ti N N N N N N N N N N N N N Ti Ti Ti Ti Ti Ti Ti Ti Ti Ti Ti Ti Ti N N N N N N N N N N N N N Ti Ti Ti Ti Ti Ti Ti Ti Ti Ti Ti Ti Ti Ir Ir Ir Ir Ir Ir Ir Ir Ir Ir Ir Ir Ir Ir Ir Ir Ir Ir Ir Ir Ir Ir Ir Ir Ir Ir Ir Ir Ir Ir Ir Ir Ir Ir Ir Ir Ir Ir Ir Ir Ir Ir Ir Ir Ir Ir Ir Ir Ir Ir Ir Ir Ir Ir Ir Ir Ir Ir Ir Ir Ir Ir Ir Ir Ir Ir Ir Ir Ir Ir Ir Ir Ir Ir Ir Ir Ir Ir Pb", "lowest_form_A": [[10.06, 3.41, 18.51], [12.15, 1.18, 18.54], [2.07, 4.09, 18.52], [14.24, -1.0, 18.51], [4.22, 1.89, 18.58], [4.96, 4.81, 18.58], [-0.0, 6.28, 18.48], [6.3, -0.26, 18.52], [7.12, 2.71, 18.58], [7.94, 5.58, 18.52], [8.32, -2.42, 18.51], [9.21, 0.51, 18.54], [11.26, -1.7, 18.54], [8.82, 2.23, 19.69], [10.87, -0.0, 19.68], [11.68, 2.86, 19.7], [12.95, -2.13, 19.7], [2.96, 0.66, 19.69], [3.66, 3.53, 19.69], [9.62, 5.13, 19.69], [5.07, -1.48, 19.69], [5.98, 1.4, 19.69], [6.66, 4.48, 19.69], [1.62, 5.77, 19.69], [8.0, -0.73, 19.7], [4.53, 6.53, 19.69], [-0.0, 6.28, 21.84], [4.01, -0.76, 21.88], [2.68, 1.65, 21.89], [1.41, 3.98, 21.88], [2.77, 6.32, 21.88], [6.72, -0.77, 21.88], [5.36, 1.6, 22.01], [4.14, 3.97, 22.01], [5.53, 6.27, 21.89], [9.54, -0.8, 21.83], [8.1, 1.49, 21.89], [6.81, 3.85, 22.01], [8.18, 6.21, 21.88], [12.23, -0.75, 21.83], [10.84, 1.55, 21.83], [9.53, 3.86, 21.88], [7.48, 7.19, 12.5], [9.65, 4.95, 12.5], [4.88, -1.43, 12.4], [0.91, 2.89, 12.5], [1.77, 5.87, 12.53], [7.94, -0.66, 12.56], [2.88, 0.73, 12.46], [3.82, 3.64, 12.49], [4.62, 6.55, 12.52], [10.87, -0.01, 12.54], [5.82, 1.47, 12.46], [6.69, 4.29, 12.5], [8.82, 2.14, 12.51], [-1.68, 6.71, 13.6], [0.47, 4.6, 13.62], [1.21, 7.52, 13.61], [2.55, 2.41, 13.68], [3.37, 5.32, 13.68], [9.6, -1.18, 13.69], [4.58, 0.24, 13.63], [5.44, 3.13, 13.7], [6.25, 6.0, 13.68], [12.55, -0.51, 13.65], [7.52, 1.01, 13.68], [8.36, 3.84, 13.68], [10.5, 1.7, 13.67], [7.94, 5.54, 14.85], [10.06, 3.38, 14.86], [-0.01, 6.29, 14.81], [12.15, 1.2, 14.87], [2.11, 4.11, 14.85], [2.93, 7.02, 14.88], [3.34, -0.98, 14.84], [4.19, 1.92, 14.85], [5.01, 4.82, 14.87], [11.28, -1.7, 14.88], [6.25, -0.24, 14.84], [7.11, 2.67, 14.86], [9.21, 0.51, 14.9], [9.62, 5.07, 16.08], [11.73, 2.9, 16.09], [1.67, 5.8, 16.08], [2.94, 0.71, 16.09], [3.77, 3.61, 16.11], [4.59, 6.52, 16.11], [5.01, -1.45, 16.07], [5.86, 1.45, 16.11], [6.69, 4.35, 16.11], [12.96, -2.18, 16.09], [7.94, -0.71, 16.1], [8.79, 2.19, 16.11], [10.88, 0.0, 16.1], [8.37, 3.88, 17.34], [10.47, 1.7, 17.32], [0.43, 4.59, 17.33], [12.55, -0.5, 17.32], [2.51, 2.4, 17.33], [3.33, 5.3, 17.35], [9.2, 6.75, 17.32], [4.61, 0.23, 17.34], [5.44, 3.14, 17.37], [6.26, 6.04, 17.34], [6.68, -1.93, 17.33], [7.54, 0.97, 17.33], [9.61, -1.2, 17.32], [-4.08, 8.65, 1.38], [-0.03, 1.56, 1.38], [-1.41, 3.92, 1.4], [-2.73, 6.32, 1.4], [-1.34, 8.66, 1.4], [2.7, 1.56, 1.38], [1.32, 3.91, 1.41], [-0.0, 6.28, 1.44], [1.4, 8.61, 1.4], [5.46, 1.57, 1.36], [4.06, 3.91, 1.37], [2.74, 6.24, 1.4], [4.09, 8.62, 1.38], [8.16, 1.56, 1.36], [6.78, 3.94, 1.36], [5.44, 6.29, 1.36], [-2.72, 7.86, 3.6], [1.35, 0.8, 3.57], [-0.03, 3.13, 3.59], [-1.37, 5.5, 3.61], [0.01, 7.86, 3.61], [4.08, 0.8, 3.6], [2.71, 3.13, 3.59], [1.36, 5.48, 3.61], [2.72, 7.84, 3.6], [6.78, 0.79, 3.57], [5.43, 3.13, 3.59], [4.08, 5.46, 3.58], [5.44, 7.84, 3.58], [9.5, 0.78, 3.58], [8.13, 3.14, 3.59], [6.79, 5.5, 3.59], [-1.35, 7.09, 5.81], [2.71, 0.0, 5.81], [1.35, 2.33, 5.8], [-0.01, 4.7, 5.8], [1.37, 7.07, 5.82], [5.46, -0.0, 5.83], [4.07, 2.33, 5.82], [2.71, 4.68, 5.8], [4.06, 7.04, 5.76], [8.12, 0.03, 5.75], [6.78, 2.35, 5.82], [5.42, 4.7, 5.81], [6.76, 7.08, 5.82], [10.88, 0.01, 5.77], [9.5, 2.34, 5.82], [8.13, 4.73, 5.8], [-0.01, 6.28, 7.96], [4.12, -0.76, 7.99], [2.72, 1.56, 8.04], [1.32, 3.88, 8.01], [2.7, 6.12, 8.02], [5.47, 1.56, 8.02], [4.09, 3.88, 8.03], [5.45, 6.23, 8.04], [8.11, 1.7, 8.03], [6.77, 3.94, 8.04], [8.13, 6.33, 8.01], [12.25, -0.76, 8.04], [10.86, 1.6, 8.03], [9.48, 3.96, 8.01], [1.3, 5.46, 10.19], [0.18, 7.89, 10.04], [4.18, 0.75, 10.27], [2.68, 3.09, 10.31], [4.06, 5.43, 10.3], [2.73, 7.68, 10.48], [6.86, 0.71, 10.28], [5.45, 3.13, 10.35], [6.81, 5.55, 10.3], [5.54, 7.84, 10.48], [9.5, 0.79, 10.48], [8.15, 3.22, 10.32], [-1.36, 5.59, 10.18], [-2.66, 7.92, 10.29], [1.31, 0.79, 10.33], [-0.09, 3.15, 10.3], [9.26, -0.8, 8.13]], "top_of_the_easiest_route_A": [[10.06, 3.41, 18.51], [12.15, 1.18, 18.54], [2.07, 4.09, 18.52], [14.24, -1.0, 18.51], [4.22, 1.89, 18.58], [4.96, 4.81, 18.58], [-0.0, 6.28, 18.48], [6.3, -0.26, 18.52], [7.12, 2.71, 18.58], [7.94, 5.58, 18.52], [8.32, -2.42, 18.51], [9.21, 0.51, 18.54], [11.26, -1.7, 18.54], [8.82, 2.23, 19.69], [10.87, -0.0, 19.68], [11.68, 2.86, 19.7], [12.95, -2.13, 19.7], [2.96, 0.66, 19.69], [3.66, 3.53, 19.69], [9.62, 5.13, 19.69], [5.07, -1.48, 19.69], [5.98, 1.4, 19.69], [6.66, 4.48, 19.69], [1.62, 5.77, 19.69], [8.0, -0.73, 19.7], [4.53, 6.53, 19.69], [-0.0, 6.28, 21.84], [4.01, -0.76, 21.88], [2.68, 1.65, 21.89], [1.41, 3.98, 21.88], [2.77, 6.32, 21.88], [6.72, -0.77, 21.88], [5.36, 1.6, 22.01], [4.14, 3.97, 22.01], [5.53, 6.27, 21.89], [9.54, -0.8, 21.83], [8.1, 1.49, 21.89], [6.81, 3.85, 22.01], [8.18, 6.21, 21.88], [12.23, -0.75, 21.83], [10.84, 1.55, 21.83], [9.53, 3.86, 21.88], [7.46, 7.2, 12.51], [9.6, 4.92, 12.51], [4.89, -1.44, 12.48], [0.88, 2.85, 12.57], [1.61, 5.76, 11.58], [7.82, -0.7, 12.57], [2.87, 0.7, 12.49], [3.8, 3.66, 12.54], [4.54, 6.55, 12.59], [10.83, -0.03, 12.52], [5.79, 1.46, 12.5], [6.65, 4.3, 12.48], [8.76, 2.11, 12.48], [-1.7, 6.69, 13.61], [0.42, 4.56, 13.59], [1.18, 7.48, 13.61], [2.54, 2.4, 13.68], [3.32, 5.31, 13.66], [9.55, -1.18, 13.69], [4.56, 0.23, 13.68], [5.42, 3.14, 13.72], [6.22, 6.0, 13.68], [12.52, -0.52, 13.66], [7.48, 0.98, 13.7], [8.33, 3.82, 13.68], [10.45, 1.67, 13.67], [7.93, 5.54, 14.85], [10.0, 3.33, 14.88], [0.01, 6.25, 14.77], [12.13, 1.18, 14.89], [2.08, 4.13, 14.83], [2.86, 6.98, 14.84], [3.33, -1.0, 14.85], [4.17, 1.92, 14.87], [5.03, 4.81, 14.91], [11.26, -1.7, 14.89], [6.22, -0.21, 14.88], [7.09, 2.66, 14.86], [9.18, 0.48, 14.88], [9.61, 5.06, 16.07], [11.71, 2.89, 16.09], [1.65, 5.79, 16.07], [2.92, 0.7, 16.1], [3.75, 3.61, 16.11], [4.56, 6.51, 16.1], [5.0, -1.47, 16.07], [5.84, 1.45, 16.12], [6.68, 4.34, 16.12], [12.95, -2.19, 16.09], [7.92, -0.73, 16.09], [8.77, 2.17, 16.11], [10.86, -0.01, 16.1], [8.36, 3.88, 17.34], [10.46, 1.69, 17.32], [0.42, 4.58, 17.31], [12.54, -0.5, 17.32], [2.5, 2.4, 17.33], [3.32, 5.3, 17.33], [9.2, 6.75, 17.32], [4.6, 0.23, 17.35], [5.43, 3.13, 17.37], [6.25, 6.04, 17.34], [6.68, -1.94, 17.32], [7.54, 0.97, 17.33], [9.6, -1.21, 17.32], [-4.07, 8.66, 1.38], [-0.01, 1.56, 1.38], [-1.39, 3.93, 1.4], [-2.71, 6.33, 1.4], [-1.31, 8.67, 1.42], [2.72, 1.58, 1.37], [1.34, 3.9, 1.39], [0.01, 6.29, 1.44], [1.42, 8.62, 1.4], [5.48, 1.58, 1.37], [4.08, 3.9, 1.36], [2.76, 6.25, 1.4], [4.11, 8.63, 1.38], [8.18, 1.56, 1.37], [6.8, 3.95, 1.36], [5.45, 6.29, 1.36], [-2.69, 7.89, 3.6], [1.39, 0.79, 3.57], [0.0, 3.14, 3.59], [-1.37, 5.52, 3.58], [0.04, 7.87, 3.61], [4.12, 0.82, 3.61], [2.75, 3.15, 3.58], [1.39, 5.49, 3.6], [2.76, 7.84, 3.59], [6.84, 0.79, 3.6], [5.47, 3.16, 3.6], [4.13, 5.5, 3.58], [5.47, 7.86, 3.6], [9.54, 0.79, 3.59], [8.16, 3.15, 3.6], [6.81, 5.51, 3.59], [-1.33, 7.1, 5.77], [2.76, 0.02, 5.82], [1.4, 2.33, 5.74], [0.0, 4.75, 5.73], [1.42, 7.06, 5.79], [5.51, 0.02, 5.82], [4.11, 2.38, 5.84], [2.78, 4.74, 5.76], [4.1, 7.07, 5.84], [8.22, -0.0, 5.82], [6.83, 2.37, 5.82], [5.44, 4.75, 5.84], [6.82, 7.1, 5.82], [10.92, 0.01, 5.8], [9.55, 2.38, 5.81], [8.16, 4.74, 5.8], [-0.05, 6.36, 7.92], [4.17, -0.75, 8.01], [2.84, 1.53, 8.06], [6.93, -0.83, 8.01], [5.51, 1.58, 8.05], [4.16, 3.95, 8.06], [5.47, 6.31, 8.05], [9.6, -0.78, 8.02], [8.2, 1.59, 8.03], [6.8, 3.95, 8.03], [8.19, 6.34, 8.01], [12.3, -0.73, 8.06], [10.86, 1.52, 8.03], [9.43, 3.97, 8.02], [2.24, 6.01, 9.11], [0.33, 7.74, 10.18], [4.28, 0.75, 10.34], [2.7, 3.35, 10.39], [4.37, 5.47, 10.46], [3.06, 7.92, 10.46], [6.97, 0.78, 10.36], [5.5, 3.11, 10.35], [6.98, 5.61, 10.31], [5.65, 7.9, 10.38], [9.65, 0.83, 10.33], [8.19, 3.23, 10.29], [-1.22, 5.57, 10.2], [-2.53, 7.93, 10.32], [1.46, 0.91, 10.37], [-0.06, 3.18, 10.45], [1.3, 3.86, 8.03]]}, "notes_on_the_results": {"doubts": ["For Pb in place of Ir, with one Ir vacancy, at the interface: the host can rebuild around it into a structure that is 0.46 eV lower in r²SCAN, at the relaxations' settings. That was set aside, so its forms here are only metastable, and a route through rebuilt ones might have a lower top."]}, "run_times": ["search for forms and paths on the learned potential PET-MAD, 18 runs (107 to 187 atoms): 2 to 4,426 s each on 8 vCPUs (AMD EPYC, Intel Xeon).", "search for forms and paths on the learned potential PET-MAD, 2 runs (186 to 188 atoms): 4,924 to 14,573 s each on 16 vCPUs (AMD EPYC, Intel Xeon).", "force constants on the learned potential PET-MAD, from which DFT's optimiser starts, 23 runs (186 to 187 atoms): 60 to 332 s each on 8 vCPUs (AMD EPYC, Intel Xeon).", "r²SCAN relaxations of forms, paths and saddles in the DFT code, 25 runs (186 to 187 atoms): 20 to 200 s each on one H100.", "r²SCAN single point, with a search for lower electronic states, in the DFT code, 18 runs (107 to 187 atoms): 41 to 135 s each on one H100.", "PBEsol stresses of the perfect crystal, for its lattice, in the DFT code (1 atoms): 5 s on 16 vCPUs (AMD EPYC).", "PBEsol single point, with a search for lower electronic states, in the DFT code, 9 runs (107 to 187 atoms): 22 to 50 s each on one H100.", "RPBE stresses of the perfect crystal, for its lattice, in the DFT code (1 atoms): 5 s on 16 vCPUs (AMD EPYC).", "RPBE single point, with a search for lower electronic states, in the DFT code, 9 runs (107 to 187 atoms): 23 to 53 s each on one H100.", "r²SCAN single point, with a search for lower electronic states, in the DFT code, 2 runs (108 to 187 atoms): 49 to 126 s each on one H200.", "PBEsol single point, with a search for lower electronic states, in the DFT code, 2 runs (108 to 187 atoms): 20 to 70 s each on one H200.", "RPBE single point, with a search for lower electronic states, in the DFT code, 2 runs (108 to 187 atoms): 27 to 78 s each on one H200.", "r²SCAN relaxations of forms, paths and saddles in the DFT code, 5 runs (107 to 108 atoms): 422 to 803 s each on 8 vCPUs (AMD EPYC 9755)."]}